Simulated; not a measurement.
{"formula": "Ag2CdSnTe4", "space_group": "I-42m", "property": "phonon spectrum", "method": {"name": "harmonic phonons by finite displacements in r²SCAN+rVV10", "program": "The DFT code for the forces and phonopy 4.13 for the interpolation, with our own scripts for the force constants and sums", "known_error": "In our tests of r²SCAN on insulators without moments, the highest optical frequency at Γ, without any longitudinal shift, was typically 1.3% from the measured one (91 crystals) and the entropy at 298 K 1.2% (62), with nine in ten within about 6 and 4%, but one soft polar mode was 30% too low."}, "notes": ["The force constants are from frozen waves at 4 distinct wavevectors, on a superlattice that is at least 12 Å across. The softest waves were calculated again with more k-points.", "The band gap in r²SCAN+rVV10 is too small for Born charges, so the LO–TO splitting is left out near Γ, and the top of each band of modes may be too low. So may the highest frequency, and any gap between the bands may be too wide or not be real.", "The sums over the modes are given whether or not the crystal survives to each temperature, and leave out anharmonicity and thermal expansion.", "An instability between the calculated wavevectors could be missed, as could a weak one to a uniform strain.", "The Debye temperature is that of a Debye spectrum with the same mean frequency, and can lie far from the usual one, which rests on the sound waves.", "The dispersion's lines are in the reciprocal axes of the conventional cell, and run from Γ up to the wave that doubles the primitive cell. A point with * is interpolated, which is least sure for the lowest branches, and can make a real mode imaginary. Without the LO–TO splitting, its longitudinal modes may be too low at ζ = 0, and any interpolated point is less sure.", "Wavevectors q are in the reciprocal axes of the conventional cell.", "The values leave out spin–orbit coupling.", "The remaining notes are on the crystal's structure and ground state.", "r²SCAN+rVV10 puts Cu's and Ag's filled d levels too high, so such a compound's gap is typically 0.6 to 1.1 eV too narrow, and can close.", "With spin–orbit coupling a gap in r²SCAN+rVV10 is usually too narrow, so it needn't be nearer the real one than the gap without."], "caution": "Some of these results are doubtful; see the notes after them.", "values": {"has_imaginary_modes": false, "highest_frequency_cm-1": 192, "optical_frequencies_at_gamma_cm-1": [24, 24, 30, 49, 50, 50, 106, 108, 108, 120, 122, 133, 133, 134, 140, 140, 148, 151, 175, 175, 186], "frequencies_at_zone_boundary_cm-1": {"q = (0, 0, 1)": [14, 23, 23, 31, 31, 39, 41, 41, 70, 75, 112, 112, 130, 130, 136, 136, 136, 137, 137, 145, 145, 177, 177, 192], "q = (1/2, 1/2, 0)": [19, 24, 26, 27, 28, 34, 43, 46, 86, 94, 97, 97, 130, 131, 134, 135, 136, 140, 140, 145, 148, 176, 178, 188], "q = (1/2, 0, 1/2)": [26, 27, 30, 31, 41, 46, 50, 50, 75, 80, 98, 102, 122, 130, 135, 136, 138, 142, 143, 144, 145, 179, 179, 183]}, "dispersion_cm-1": {"(ζ, 0, 0)": {"ζ = 0": [0, 0, 0, 24, 24, 30, 49, 50, 50, 106, 108, 108, 120, 122, 133, 133, 134, 140, 140, 148, 151, 175, 175, 186], "ζ = 1/4*": [17, 21, 29, 31, 31, 39, 46, 49, 52, 100, 102, 106, 123, 125, 133, 135, 136, 139, 143, 145, 149, 176, 178, 183], "ζ = 1/2*": [24, 27, 30, 32, 40, 46, 50, 51, 72, 88, 89, 107, 120, 131, 134, 137, 138, 140, 143, 145, 146, 179, 180, 182], "ζ = 3/4*": [19, 26, 28, 34, 37, 42, 43, 47, 74, 78, 99, 110, 124, 133, 135, 136, 138, 139, 142, 143, 144, 178, 180, 188], "ζ = 1": [14, 23, 23, 31, 31, 39, 41, 41, 70, 75, 112, 112, 130, 130, 136, 136, 136, 137, 137, 145, 145, 177, 177, 192]}, "(ζ, ζ, 0)": {"ζ = 0": [0, 0, 0, 24, 24, 30, 49, 50, 50, 106, 108, 108, 120, 122, 133, 133, 134, 140, 140, 148, 151, 175, 175, 186], "ζ = 1/8*": [14, 14, 26, 27, 29, 31, 47, 49, 52, 103, 105, 106, 123, 123, 133, 134, 135, 139, 142, 146, 150, 175, 177, 184], "ζ = 1/4*": [21, 27, 28, 30, 33, 43, 43, 49, 57, 97, 101, 105, 123, 127, 134, 135, 138, 138, 143, 146, 147, 177, 179, 183], "ζ = 3/8*": [23, 25, 29, 30, 34, 35, 41, 45, 75, 96, 98, 101, 125, 132, 135, 135, 136, 140, 143, 143, 147, 177, 178, 186], "ζ = 1/2": [19, 24, 26, 27, 28, 34, 43, 46, 86, 94, 97, 97, 130, 131, 134, 135, 136, 140, 140, 145, 148, 176, 178, 188]}, "(0, 0, ζ)": {"ζ = 0": [0, 0, 0, 24, 24, 30, 49, 50, 50, 106, 108, 108, 120, 122, 133, 133, 134, 140, 140, 148, 151, 175, 175, 186], "ζ = 1/4*": [9, 9, 20, 25, 25, 28, 48, 49, 49, 103, 109, 109, 122, 123, 133, 134, 134, 140, 140, 148, 150, 175, 175, 187], "ζ = 1/2*": [17, 17, 23, 27, 27, 39, 45, 46, 46, 96, 110, 110, 125, 126, 134, 134, 134, 139, 139, 148, 148, 176, 176, 189], "ζ = 3/4*": [17, 22, 22, 30, 30, 41, 42, 42, 57, 86, 112, 112, 128, 129, 135, 135, 135, 138, 138, 146, 146, 177, 177, 191], "ζ = 1": [14, 23, 23, 31, 31, 39, 41, 41, 70, 75, 112, 112, 130, 130, 136, 136, 136, 137, 137, 145, 145, 177, 177, 192]}}, "density_of_states": {"bin_width_cm-1": 10, "percent_of_modes": [0, 1, 12, 9, 11, 2, 1, 1, 3, 6, 5, 0, 6, 19, 13, 0, 0, 7, 5, 0]}, "mean_frequency_cm-1": 100, "mean_frequency_by_element_cm-1": {"Ag": 80, "Cd": 90, "Sn": 128, "Te": 106}, "debye_temperature_of_the_mean_frequency_K": 193, "widest_gap_cm-1": 24, "branch_groups": [{"branches": 12, "range_cm-1": [0, 112], "kinetic_energy_percent": {"Te": 40, "Ag": 35, "Cd": 15, "Sn": 11}}, {"branches": 9, "range_cm-1": [120, 151], "kinetic_energy_percent": {"Te": 66, "Ag": 20, "Cd": 13}}, {"branches": 3, "range_cm-1": [175, 192], "kinetic_energy_percent": {"Sn": 57, "Te": 43}}], "zero_point_energy_meV_per_atom": 18.7, "vibrational_free_energy_meV_per_atom": {"50 K": 16, "100 K": 7, "200 K": -26, "298 K": -71, "600 K": -252, "1000 K": -553}, "vibrational_entropy_J_per_K_mol_atoms": {"50 K": 11.5, "100 K": 23.4, "200 K": 38.8, "298 K": 48.4, "600 K": 65.6, "1000 K": 78.3}, "isochoric_heat_capacity_J_per_K_mol_atoms": {"50 K": 13.5, "100 K": 20.4, "200 K": 23.6, "298 K": 24.3, "600 K": 24.8, "1000 K": 24.9}, "isochoric_specific_heat_at_298_K_J_per_g_K": 0.203, "mean_on_site_force_constant_N_per_m": {"Ag": 55, "Cd": 68, "Sn": 142, "Te": 105}, "rms_displacement_along_one_axis_at_298_K_Å": {"Ag": 0.201, "Cd": 0.163, "Sn": 0.127, "Te": 0.147}, "rms_displacement_along_one_axis_at_0_K_Å": {"Ag": 0.056, "Cd": 0.05, "Sn": 0.042, "Te": 0.044}, "rms_displacement_by_axis_at_298_K_Å": {"Ag": {"c": 0.213, "perpendicular to c": 0.195}, "Cd": {"c": 0.173, "perpendicular to c": 0.158}, "Sn": {"c": 0.128, "perpendicular to c": 0.126}, "Te": {"c": 0.14, "perpendicular to c": 0.151}}}, "structure": {"cell": {"a": 6.414, "c": 12.947}, "sites": [["Ag", "4d", 0, 0.5, 0.25], ["Cd", "2a", 0, 0, 0], ["Sn", "2b", 0, 0, 0.5], ["Te", "8i", 0.2458, 0.2458, 0.3713]], "relaxed_in": "r²SCAN+rVV10", "starting_structure": "a calculated one, made by putting other elements into a structure from the Materials Project or the Crystallography Open Database and relaxing it with the learned potential PET-OMat"}, "ground_state": {"method": "r²SCAN+rVV10", "program": "dft", "energy_above_hull_meV_per_atom": 26, "magnetic_order": "none"}, "notes_on_the_results": {"notes": ["With so small a gap the electrons are smeared by 0.15 eV, as a metal's are, which can put some of them across it.", "The zone's boundary is listed only where a wave doubles the cell. The softest mode there has 64% of its kinetic energy on Ag and 36% on Te. Ag moves furthest."]}, "run_times": {"this_property": ["r²SCAN+rVV10 single point (8 atoms, 8×8×8 k-mesh): 46 s on 4 vCPUs (AMD EPYC).", "r²SCAN+rVV10 single point, 47 runs: from 27 s (8 atoms, 1,024 k-points) to 3.2 min (16 atoms, 512 k-points) on 16 vCPUs (AMD EPYC), summing to 82 min.", "phonopy, phonon spectrum and thermal properties from given force constants (8 atoms): 1 s on 4 vCPUs (Intel Xeon).", "phonopy, phonon density of states from given force constants (8 atoms): 1 s on 4 vCPUs (Intel Xeon).", "phonopy, phonon dispersion from given force constants (8 atoms): 1 s on 4 vCPUs (Intel Xeon).", "Together these used 22 vCPU-hours."]}}